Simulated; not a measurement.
{"material": "amorphous SiO₂/largely crystalline HfO₂ with an oxide layer of 75% Ga and 25% Te", "family": "dipole layers between amorphous silica and largely crystalline hafnia", "design": {"dopant": "Te", "codopant": "Ga", "share": 75}, "added_cations_1e14_per_cm2": {"Ga": 5.44, "Te": 1.81}, "method": "Learned potentials made this structure. NEP89 quenched the two films, and PET-MAD relaxed them, and then, with every mass set to 25 u, melted the middle of the stack at 5000 K, held it at 3200 K for 4.5 ps, cooled it to 1400 K in 9 ps and then to 100 K, and relaxed it. r²SCAN at 500 eV (PAW, Γ point, dipole correction) then relaxed it for up to 12 steps, towards 0.12 eV/Å. Atoms tagged 0 stayed where the potentials put them, and those tagged 2 moved as one body. The undoped stacks' and crystalline oxides' values were calculated beforehand in the DFT code, with the same PAW files. A threshold shift is the vacuum step of a blank, which is the same stack with a layer of HfO₂, less this stack's.", "check_against_measurements": "This method missed its check: for six elements, differences between mean shifts were 0.32 V off, where 0.25 was allowed and predicting no change gives 0.44. That supports a large change's direction, and not its size. The other quantities are unchecked. No measured shift was compared for Ga. No measured shift was compared for Te.", "limits": "There is no silicon channel, gate metal or fixed charge, and the layer was put at the interface by hand. The potentials have no explicit long-range electrostatics. PET-MAD's energies favour large dipoles more than r²SCAN's do, so it probably exaggerates differences between layers. The slab's free faces can set its gap. The melt's height is fixed by an assumed volume for each oxide, which the added thickness mostly repeats.", "note": "This is one small glass. Its step scatters from glass to glass by 0.6 to 1.2 V, depending on the layer, so only the mean of many is a prediction. A state's shares are as the DFT code divides it among the atoms, and another division would give other shares.", "zero_of_the_shifts": "The blank only adds HfO₂ to HfO₂, which should shift nothing, yet its vacuum step lies 0.26 ± 0.05 V from that of the stack with no layer, for an unknown cause. So the zero of these shifts is unsure by about that much, and those from the blank were mostly more negative than the measured ones. This layer's mean shift is negative from the blank and positive from the stack with no layer, so the calculation doesn't show which way it moves a threshold.", "threshold_shift_of_all_cells_V": {"mean": -0.071, "standard_error": 0.067, "cells": 128, "mean_from_the_stack_with_no_layer": 0.193}, "r2SCAN": {"vacuum_step_hafnia_less_silica_eV": -1.108, "slab_gap_eV": 4.213, "highest_filled_state_shares": {"O": 0.94, "Si": 0.0, "Hf": 0.01, "Ga": 0.05, "Te": 0.0}, "lowest_empty_state_shares": {"O": 0.45, "Si": 0.0, "Hf": 0.15, "Ga": 0.02, "Te": 0.37}, "threshold_shift_V": -0.747, "largest_force_left_eV_per_angstrom": 0.049, "dopants": {"Ga": {"effective_coordination_number": 4.23, "oxygen_bond_angstrom": 1.875, "share_of_its_oxygens_on_Si": 0.05, "share_of_its_oxygens_on_Hf": 0.75}, "Te": {"effective_coordination_number": 2.97, "oxygen_bond_angstrom": 1.87, "share_of_its_oxygens_on_Si": 0.0, "share_of_its_oxygens_on_Hf": 0.5}}, "Si_O_Si_bridges": 48, "oxygens_on_one_Si": 1, "O_O_bonds": 0}, "structure_from_the_learned_potentials": {"cell_angstrom": [10.5, 10.5, 29.0], "elements": "O O O O O O O O O O Si O O Si O Si O Si Si Si O O Si O Si Si O O O O O O O O O Si Si Si Si O O O O Si Si Si Si O O O O O O Si O Si Si Si O Si Si O O O Si O O O O O O O Hf O O Hf O O O Hf Hf O Hf O Hf Hf Hf Hf O Hf O O Hf O O O Hf Hf Hf O O O O O O O O O O O O Hf Hf O Hf Hf O O O Hf O O Hf O O O O O Hf O O O O O O Hf O O Hf O O O O Hf O O O O O O Ga Te O O Ga Ga O Ga O O O O Ga Te Ga", "tags": "000000101001100110010111001110000001011111110011010100101011101010111111111211222211112211212122112222211112221211221211111121212122122122112222111111111111111111111", "positions_angstrom": [[5.554, 1.892, 6.261], [6.562, 4.452, 5.753], [10.26, 9.547, 7.698], [0.335, 1.472, 8.817], [4.855, 10.169, 7.626], [3.696, 0.195, 5.285], [9.515, 4.63, 11.648], [0.95, 10.071, 5.372], [1.403, 8.626, 12.572], [6.982, 8.707, 7.726], [5.445, 3.518, 6.555], [3.349, 7.533, 13.701], [4.624, 1.014, 11.493], [2.313, 3.588, 6.189], [0.058, 5.784, 7.964], [3.6, 7.001, 9.652], [2.138, 5.778, 12.339], [0.138, 5.9, 6.35], [1.889, 1.726, 8.421], [4.396, 7.774, 12.465], [4.656, 7.613, 8.531], [2.086, 7.069, 9.053], [1.448, 7.055, 13.213], [7.944, 3.712, 9.681], [2.177, 0.62, 5.745], [10.296, 10.442, 9.027], [7.018, 4.298, 12.086], [2.017, 0.678, 11.993], [8.713, 2.157, 11.668], [8.821, 9.131, 5.668], [3.919, 3.954, 6.097], [5.776, 3.847, 8.145], [0.394, 7.495, 6.0], [2.238, 0.575, 7.353], [6.264, 9.827, 5.485], [5.659, 10.248, 11.458], [7.304, 8.705, 6.113], [3.128, 1.644, 11.256], [0.788, 6.114, 9.342], [10.338, 6.749, 12.961], [8.869, 0.146, 9.803], [6.335, 5.75, 10.059], [3.686, 7.895, 11.009], [2.54, 4.758, 11.116], [7.601, 5.665, 6.195], [6.919, 4.729, 8.949], [8.667, 0.551, 11.378], [5.188, 9.179, 12.602], [7.612, 5.646, 7.818], [3.74, 5.461, 10.224], [9.173, 5.46, 5.749], [9.924, 10.421, 12.216], [2.057, 3.175, 7.736], [10.387, 9.056, 6.156], [0.802, 9.731, 10.125], [5.102, 0.3, 6.141], [6.649, 5.846, 11.649], [5.566, 8.991, 8.491], [1.288, 4.746, 10.073], [0.936, 9.945, 11.745], [8.302, 3.64, 11.262], [7.103, 7.134, 5.658], [5.448, 6.518, 12.475], [1.957, 2.213, 5.323], [9.528, 6.268, 11.691], [1.336, 4.87, 5.839], [5.743, 9.546, 9.995], [7.982, 6.759, 11.813], [2.928, 3.249, 11.591], [10.198, 6.822, 10.316], [2.886, 1.56, 9.658], [7.182, 0.135, 11.845], [4.983, 3.12, 18.305], [1.245, 9.701, 19.903], [8.376, 1.719, 20.104], [1.341, 7.244, 22.183], [7.76, 8.059, 16.222], [8.336, 2.964, 16.491], [8.34, 5.879, 23.658], [10.091, 4.579, 23.287], [4.843, 1.995, 22.186], [4.843, 5.876, 23.655], [10.149, 5.641, 19.474], [4.669, 1.725, 19.852], [3.034, 0.314, 19.631], [8.441, 8.33, 18.274], [6.589, 9.828, 23.285], [6.594, 4.583, 23.286], [0.406, 4.659, 17.611], [6.615, 0.448, 19.597], [6.589, 8.356, 21.893], [1.449, 1.72, 20.053], [1.34, 1.994, 22.187], [1.221, 4.452, 20.003], [1.34, 8.684, 23.708], [8.339, 0.626, 23.662], [6.539, 6.253, 16.302], [1.247, 8.354, 18.381], [10.089, 9.83, 23.286], [3.092, 3.105, 21.901], [10.091, 3.106, 21.899], [8.338, 8.685, 23.705], [4.844, 3.436, 23.712], [1.357, 6.699, 14.875], [4.774, 6.96, 20.032], [5.057, 7.967, 16.307], [6.428, 0.311, 15.051], [4.837, 0.626, 23.658], [10.091, 8.355, 21.896], [3.091, 8.357, 21.896], [6.717, 2.0, 18.295], [8.34, 7.244, 22.18], [3.042, 5.44, 19.587], [1.397, 6.964, 19.939], [4.84, 7.244, 22.181], [3.092, 4.579, 23.288], [6.184, 4.749, 17.654], [1.342, 5.875, 23.656], [2.304, 1.039, 17.682], [6.66, 5.587, 19.596], [8.407, 4.47, 19.266], [4.934, 9.745, 19.956], [3.292, 6.853, 15.735], [4.941, 4.493, 19.863], [8.342, 3.436, 23.712], [8.407, 6.96, 20.016], [10.088, 5.827, 21.7], [6.66, 7.09, 18.247], [8.341, 1.993, 22.187], [6.454, 9.65, 17.924], [1.34, 3.433, 23.715], [3.083, 0.578, 21.701], [4.93, 5.619, 15.262], [3.091, 5.828, 21.701], [10.086, 0.577, 21.702], [4.857, 8.301, 18.543], [4.84, 8.684, 23.709], [6.588, 0.578, 21.701], [10.098, 0.466, 19.582], [4.443, 2.655, 13.843], [1.338, 0.625, 23.66], [6.592, 5.828, 21.698], [6.594, 3.106, 21.898], [3.089, 9.831, 23.286], [10.068, 7.098, 18.035], [8.309, 9.744, 19.719], [3.12, 6.695, 17.836], [10.162, 2.071, 18.291], [3.01, 3.724, 18.388], [3.13, 9.222, 18.37], [4.961, 1.34, 14.999], [8.528, 3.617, 14.797], [10.114, 9.616, 17.965], [1.816, 8.788, 16.327], [4.123, 3.901, 15.094], [0.83, 5.022, 15.859], [2.657, 4.815, 15.703], [1.243, 3.09, 18.64], [7.919, 5.374, 15.171], [3.673, 0.02, 15.361], [10.37, 4.0, 14.705], [4.669, 2.637, 16.389], [6.437, 9.359, 16.04], [1.936, 0.172, 16.014], [8.434, 2.82, 18.369]]}, "structure_after_r2SCAN": {"cell_angstrom": [10.5, 10.5, 29.0], "elements": "O O O O O O O O O O Si O O Si O Si O Si Si Si O O Si O Si Si O O O O O O O O O Si Si Si Si O O O O Si Si Si Si O O O O O O Si O Si Si Si O Si Si O O O Si O O O O O O O Hf O O Hf O O O Hf Hf O Hf O Hf Hf Hf Hf O Hf O O Hf O O O Hf Hf Hf O O O O O O O O O O O O Hf Hf O Hf Hf O O O Hf O O Hf O O O O O Hf O O O O O O Hf O O Hf O O O O Hf O O O O O O Ga Te O O Ga Ga O Ga O O O O Ga Te Ga", "tags": "000000101001100110010111001110000001011111110011010100101011101010111111111211222211112211212122112222211112221211221211111121212122122122112222111111111111111111111", "positions_angstrom": [[5.554, 1.892, 6.261], [6.562, 4.452, 5.753], [10.26, 9.547, 7.698], [0.335, 1.472, 8.817], [4.855, 10.169, 7.626], [3.696, 0.195, 5.285], [9.576, 4.649, 11.674], [0.95, 10.071, 5.372], [1.449, 8.666, 12.553], [6.982, 8.707, 7.726], [5.445, 3.518, 6.555], [3.46, 7.626, 13.606], [4.631, 1.034, 11.469], [2.313, 3.588, 6.189], [0.058, 5.784, 7.964], [3.604, 7.002, 9.634], [2.223, 5.818, 12.337], [0.138, 5.9, 6.35], [1.889, 1.726, 8.421], [4.491, 7.828, 12.373], [4.656, 7.613, 8.531], [2.095, 7.066, 9.033], [1.558, 7.114, 13.21], [7.978, 3.736, 9.669], [2.177, 0.62, 5.745], [10.296, 10.442, 9.027], [7.086, 4.325, 12.068], [2.024, 0.71, 11.984], [8.811, 2.189, 11.621], [8.821, 9.131, 5.668], [3.919, 3.954, 6.097], [5.776, 3.847, 8.145], [0.394, 7.495, 6.0], [2.238, 0.575, 7.353], [6.264, 9.827, 5.485], [5.7, 10.305, 11.416], [7.304, 8.705, 6.113], [3.137, 1.665, 11.24], [0.805, 6.111, 9.339], [10.444, 6.752, 12.993], [8.872, 0.144, 9.792], [6.379, 5.775, 10.051], [3.716, 7.936, 10.959], [2.578, 4.775, 11.123], [7.601, 5.665, 6.195], [6.919, 4.729, 8.949], [8.702, 0.588, 11.356], [5.294, 9.212, 12.55], [7.612, 5.646, 7.818], [3.766, 5.47, 10.208], [9.173, 5.46, 5.749], [9.939, 10.426, 12.196], [2.057, 3.175, 7.736], [10.387, 9.056, 6.156], [0.82, 9.74, 10.112], [5.102, 0.3, 6.141], [6.726, 5.868, 11.631], [5.566, 8.991, 8.491], [1.319, 4.755, 10.083], [0.958, 9.968, 11.727], [8.362, 3.669, 11.244], [7.103, 7.134, 5.658], [5.506, 6.558, 12.402], [1.957, 2.213, 5.323], [9.607, 6.29, 11.729], [1.336, 4.87, 5.839], [5.781, 9.573, 9.975], [8.056, 6.776, 11.847], [2.945, 3.26, 11.604], [10.244, 6.83, 10.335], [2.893, 1.576, 9.649], [7.201, 0.24, 11.808], [5.463, 3.356, 18.129], [1.738, 9.934, 19.724], [8.878, 1.95, 19.914], [1.842, 7.483, 21.996], [8.206, 8.279, 16.019], [8.811, 3.071, 16.334], [8.842, 6.118, 23.471], [10.592, 4.818, 23.1], [5.344, 2.234, 21.998], [5.344, 6.115, 23.468], [10.632, 5.872, 19.308], [5.154, 1.95, 19.668], [3.533, 0.539, 19.453], [8.942, 8.562, 18.057], [7.09, 10.067, 23.098], [7.095, 4.822, 23.098], [0.861, 4.86, 17.497], [7.106, 0.679, 19.407], [7.091, 8.595, 21.706], [1.956, 1.952, 19.866], [1.841, 2.233, 22.0], [1.711, 4.688, 19.862], [1.841, 8.923, 23.521], [8.84, 0.865, 23.475], [6.997, 6.474, 16.12], [1.748, 8.568, 18.221], [10.59, 10.069, 23.098], [3.593, 3.344, 21.714], [10.592, 3.345, 21.712], [8.839, 8.924, 23.518], [5.346, 3.675, 23.525], [1.561, 6.854, 14.879], [5.278, 7.189, 19.841], [5.478, 8.196, 16.139], [6.841, 0.531, 14.855], [5.339, 0.865, 23.47], [10.592, 8.594, 21.708], [3.592, 8.596, 21.708], [7.19, 2.252, 18.146], [8.842, 7.483, 21.993], [3.528, 5.66, 19.427], [1.88, 7.198, 19.776], [5.341, 7.483, 21.994], [3.593, 4.818, 23.1], [6.655, 4.985, 17.48], [1.843, 6.114, 23.469], [2.822, 1.228, 17.476], [7.144, 5.826, 19.413], [8.89, 4.701, 19.089], [5.447, 9.971, 19.78], [3.653, 7.057, 15.621], [5.432, 4.718, 19.693], [8.843, 3.676, 23.525], [8.897, 7.201, 19.826], [10.589, 6.066, 21.513], [7.158, 7.323, 18.057], [8.842, 2.232, 22.0], [6.933, 9.895, 17.717], [1.841, 3.672, 23.528], [3.584, 0.817, 21.514], [5.348, 5.868, 15.138], [3.592, 6.068, 21.514], [10.588, 0.816, 21.515], [5.366, 8.543, 18.364], [5.342, 8.923, 23.522], [7.089, 0.817, 21.514], [10.594, 0.684, 19.392], [4.932, 2.936, 13.658], [1.839, 0.864, 23.472], [7.094, 6.067, 21.511], [7.095, 3.345, 21.711], [3.59, 10.07, 23.099], [10.562, 7.324, 17.858], [8.8, 9.978, 19.498], [3.532, 6.906, 17.691], [10.664, 2.294, 18.124], [3.489, 3.956, 18.221], [3.628, 9.433, 18.221], [5.394, 1.59, 14.798], [8.97, 3.754, 14.661], [10.629, 9.847, 17.765], [2.346, 8.981, 16.154], [4.575, 4.146, 14.934], [1.225, 5.177, 15.735], [3.07, 5.03, 15.509], [1.724, 3.332, 18.496], [8.38, 5.504, 15.061], [4.047, 0.305, 15.062], [10.814, 4.066, 14.617], [5.13, 2.863, 16.213], [6.869, 9.57, 15.833], [2.374, 0.369, 15.838], [8.928, 3.042, 18.209]]}, "run_times": ["melt and quench of 2 cells with the learned potential PET-MAD, 64 runs (165 atoms): 2,039 to 6,008 s each on 4 vCPUs (AMD EPYC, Intel Xeon).", "r²SCAN relaxation, 128 runs (165 atoms): 120 to 684 s each on 16 vCPUs (AMD EPYC, Intel Xeon).", "HSE06 single point, 4 runs (165 atoms): 611 to 783 s each on 16 vCPUs (AMD EPYC)."]}